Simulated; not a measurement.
{"material": "amorphous Nb₀.₈Ti₀.₂O₂.₄ on monolayer WS₂", "family": "amorphous insulators on monolayer channels", "design": {"channel": "WS2", "host": "Nb", "guest": "Ti", "share": 0.2, "nitrogen": 0}, "what": "one periodic stack of amorphous Nb₀.₈Ti₀.₂O₂.₄ and monolayer WS₂, with two interfaces", "formula": "Nb24Ti6W12H8O76S24", "method": "A stack is periodic, with one perfect trigonal prismatic sheet of 12 formula units between the two faces of a film of the insulator. The film was melted and quenched alone by the learned potential PET-MAD, with every mass set to 25 u, and four hydrogens on each face, which extra anions balance (two H₂O in an oxide). Restraints kept it within 21 Å, the anions apart, and each hydrogen on an anion near its face. That potential, with D3's dispersion, laid the sheet on the film and set the stack's height. Then r²SCAN+rVV10 relaxed its atoms for up to about eight steps at Γ, and r²SCAN at one other k-point lined up the sheet and the film's middle by the potentials at their atoms. The insulator's edges are medians over 6 cells of the glass alone, which PET-MAD quenched and r²SCAN relaxed. They are from PBE0 with 1/ε∞ of exact exchange, in one snapshot of PET-MAD's zero-point and 300 K vibrations. The sheet is cut from the 2H crystal, as r²SCAN+rVV10 relaxes that. Its edges are the free sheet's in HSE06, each moved as spin–orbit coupling moves r²SCAN's. The code is our DFT code, but for the crystal, the spin–orbit shifts and the glass's ε∞, which are VASP's.", "check_against_measurements": {"summary": "This method failed its check, against 20 barriers for holes by photoemission on MoS₂ and WS₂ of one or more layers. A change of insulator was 1.31 eV off (root mean square), where 0.5 was allowed and predicting no change gives 1.28. The values were 1.0 eV off, and the worst, one each of TiO₂ and ZnO, 2.5 eV. Three changes of channel on silica were 0.95 eV off, against 0.57. Six conduction edges by internal photoemission were from 0.4 eV too low to 1.4 eV too high. These figures are from before hydrogen was tethered to the anions in the melt. The channel's gap, which the barrier for electrons subtracts, is unchecked, as are the density, the permittivity and the bonds.", "properties": {}}, "caveats": ["The barriers rest on the dipoles of the film's faces, which the potential and the assumed amount of hydrogen set, and the standard errors leave that out. The potential feels no long-range field, and nothing keeps a film unpolarised. So a stack's barriers are for the film's middle, between faces whose own can differ by 2 eV. An insulator that is grown on a sheet may meet it quite differently, and its screening of the sheet's gap isn't included.", "A stack has a gap if r²SCAN gives it over 0.3 eV at its one k-point. The others are averaged in, and the mean is unsound if they are the majority.", "By our own rule, a cell is partly crystallised if its cations' strongest Bragg peak is over half a perfect crystal's. Glassy ones have 0.15 to 0.4 of it, and some lie between.", "The hybrid's gaps of these glasses can miss those of real films by about 2 eV either way. Silica's is 9.9 eV against a measured 8.9 (Afanas'ev and Stesmans, 2000).", "The quick quench leaves defects in some films, such as molecules of water, or silicon with under four anions."], "this_stack": {"electron_barrier_ev": -0.158, "hole_barrier_ev": 3.363, "r2scan_gap_at_one_k_point_ev": 1.46}, "mean_of_all_stacks": {"electron_barrier_ev": -0.095, "hole_barrier_ev": 3.3, "percent_with_a_gap": 100.0}, "partly_crystallised": false, "strongest_bragg_peak_of_the_cations": 0.233, "closest_pair_across_without_hydrogen": {"atoms": "S–O", "angstrom": 2.84}, "hydrogens_on_no_anion": 0, "oxygens_with_two_or_more_hydrogens": 2, "quench_ps": 15.3, "structure_from_learned_potential": {"lattice_angstrom": [[10.97, 0.0, 0.0], [-5.485, 9.5, 0.0], [0.0, 0.0, 22.673]], "sites_fractional": [["W", 0.1495, 0.6748, 0.077], ["S", 0.8167, 0.3414, 0.0072], ["S", 0.8146, 0.3418, 0.144], ["W", 0.3167, 0.0086, 0.0767], ["S", 0.9838, 0.6763, 0.0077], ["S", 0.9825, 0.6742, 0.1456], ["W", 0.1502, 0.1749, 0.0767], ["S", 0.8164, 0.8435, 0.0102], ["S", 0.8168, 0.8418, 0.1468], ["W", 0.3163, 0.5082, 0.0768], ["S", 0.9826, 0.1745, 0.0081], ["S", 0.9846, 0.176, 0.1458], ["W", 0.4836, 0.8419, 0.0774], ["S", 0.1488, 0.5082, 0.0086], ["S", 0.1492, 0.5079, 0.1456], ["W", 0.4832, 0.3414, 0.0762], ["S", 0.1492, 0.0077, 0.008], ["S", 0.1505, 0.0089, 0.1461], ["W", 0.6499, 0.675, 0.0774], ["S", 0.3163, 0.3421, 0.0077], ["S", 0.3173, 0.3424, 0.1454], ["W", 0.8169, 0.0094, 0.078], ["S", 0.484, 0.6755, 0.0086], ["S", 0.4827, 0.6745, 0.1461], ["W", 0.6486, 0.1742, 0.0762], ["S", 0.3169, 0.841, 0.0082], ["S", 0.3164, 0.8418, 0.1458], ["W", 0.8159, 0.5087, 0.0759], ["S", 0.4826, 0.1748, 0.0071], ["S", 0.4833, 0.1757, 0.1453], ["W", 0.9835, 0.8421, 0.0774], ["S", 0.6495, 0.5097, 0.0073], ["S", 0.6498, 0.5077, 0.145], ["W", 0.9829, 0.3413, 0.0767], ["S", 0.6504, 0.0073, 0.0083], ["S", 0.6496, 0.0096, 0.1462], ["O", 0.5149, 0.5238, 0.8245], ["Nb", 0.0859, 0.4163, 0.7157], ["O", 0.4918, 0.7549, 0.4394], ["O", 0.5643, 0.4572, 0.6077], ["O", 0.7017, 0.3641, 0.5213], ["O", 0.0833, 0.4355, 0.5438], ["O", 0.7661, 0.2339, 0.8603], ["O", 0.8952, 0.7372, 0.7838], ["O", 0.5321, 0.497, 0.4905], ["O", 0.6134, 0.7339, 0.5444], ["O", 0.9242, 0.3931, 0.7698], ["O", 0.0821, 0.679, 0.729], ["O", 0.0312, 0.4688, 0.6484], ["O", 0.0277, 0.1829, 0.6161], ["Nb", 0.2196, 0.2967, 0.4164], ["O", 0.9765, 0.2151, 0.7269], ["Nb", 0.8318, 0.1756, 0.795], ["O", 0.1574, 0.1191, 0.726], ["O", 0.8617, 0.9124, 0.6106], ["O", 0.3101, 0.9345, 0.515], ["Nb", 0.8764, 0.8799, 0.8277], ["Nb", 0.1659, 0.6121, 0.5873], ["O", 0.3543, 0.5054, 0.5813], ["Nb", 0.8414, 0.4286, 0.4442], ["O", 0.8067, 0.5806, 0.4681], ["Nb", 0.9722, 0.2429, 0.5498], ["Ti", 0.2825, 0.0205, 0.443], ["O", 0.5579, 0.0751, 0.4546], ["Ti", 0.7067, 0.9068, 0.571], ["O", 0.0407, 0.8945, 0.6625], ["O", 0.3589, 0.176, 0.4968], ["O", 0.0894, 0.9869, 0.8379], ["O", 0.7507, 0.4681, 0.8355], ["O", 0.0438, 0.623, 0.8503], ["O", 0.8241, 0.7929, 0.8935], ["Nb", 0.2423, 0.1095, 0.7943], ["O", 0.7684, 0.1517, 0.3583], ["O", 0.8378, 0.9366, 0.7268], ["O", 0.1925, 0.8602, 0.3089], ["Nb", 0.4274, 0.4572, 0.6585], ["O", 0.3894, 0.3545, 0.3735], ["Nb", 0.3135, 0.4667, 0.833], ["O", 0.6623, 0.7959, 0.8018], ["O", 0.5191, 0.157, 0.5838], ["Nb", 0.5836, 0.1412, 0.3619], ["Ti", 0.9354, 0.2895, 0.335], ["O", 0.4544, 0.227, 0.8182], ["O", 0.2382, 0.404, 0.686], ["O", 0.2807, 0.9671, 0.7662], ["O", 0.2289, 0.6379, 0.3432], ["Nb", 0.2647, 0.8391, 0.7054], ["O", 0.901, 0.9347, 0.4074], ["O", 0.8514, 0.0375, 0.5148], ["O", 0.2908, 0.4771, 0.4512], ["O", 0.0904, 0.2233, 0.4888], ["O", 0.233, 0.2738, 0.8321], ["O", 0.2106, 0.5224, 0.7831], ["O", 0.8968, 0.8242, 0.5026], ["Nb", 0.6484, 0.1642, 0.5313], ["O", 0.0958, 0.2856, 0.3605], ["Ti", 0.4212, 0.8712, 0.4893], ["O", 0.0824, 0.7187, 0.5761], ["O", 0.1146, 0.0009, 0.5462], ["O", 0.471, 0.6404, 0.3157], ["O", 0.3203, 0.6962, 0.5284], ["Nb", 0.54, 0.5198, 0.3387], ["O", 0.6371, 0.9093, 0.6474], ["O", 0.7893, 0.183, 0.5854], ["O", 0.4248, 0.8312, 0.738], ["O", 0.8887, 0.0687, 0.8373], ["O", 0.2939, 0.5224, 0.9016], ["O", 0.5924, 0.2169, 0.2871], ["O", 0.521, 0.6431, 0.695], ["O", 0.8504, 0.278, 0.4791], ["O", 0.0461, 0.5829, 0.456], ["O", 0.733, 0.4803, 0.7277], ["Nb", 0.8742, 0.7524, 0.4181], ["O", 0.3169, 0.2403, 0.6181], ["Nb", 0.11, 0.6885, 0.388], ["Nb", 0.4304, 0.5862, 0.5105], ["O", 0.3861, 0.0848, 0.3752], ["O", 0.941, 0.3031, 0.2564], ["O", 0.9453, 0.4437, 0.3676], ["O", 0.5152, 0.9359, 0.3339], ["O", 0.9394, 0.6753, 0.3571], ["O", 0.311, 0.8314, 0.4154], ["O", 0.456, 0.3658, 0.7227], ["O", 0.6763, 0.0466, 0.7573], ["O", 0.5697, 0.9529, 0.5435], ["Ti", 0.9941, 0.0164, 0.4778], ["Nb", 0.4223, 0.7574, 0.3632], ["Nb", 0.9734, 0.8166, 0.5859], ["O", 0.2783, 0.6955, 0.651], ["O", 0.6758, 0.3295, 0.3974], ["O", 0.6911, 0.657, 0.3828], ["Ti", 0.6704, 0.509, 0.5418], ["O", 0.5965, 0.4642, 0.2781], ["Nb", 0.9863, 0.0388, 0.6777], ["Nb", 0.5798, 0.4065, 0.7916], ["Nb", 0.3195, 0.105, 0.576], ["O", 0.2992, 0.9576, 0.6425], ["O", 0.0965, 0.8478, 0.4286], ["O", 0.8161, 0.6407, 0.5882], ["O", 0.1657, 0.1, 0.4224], ["Nb", 0.597, 0.8408, 0.7217], ["Nb", 0.8981, 0.5706, 0.7708], ["H", 0.8662, 0.2961, 0.2313], ["H", 0.1158, 0.8732, 0.2963], ["H", 0.2659, 0.9524, 0.3235], ["H", 0.5959, 0.3063, 0.2771], ["H", 0.7575, 0.3186, 0.8609], ["H", 0.6057, 0.7019, 0.819], ["H", 0.0018, 0.5934, 0.8889], ["H", 0.1124, 0.5924, 0.8451]]}, "structure_after_r2scan": {"lattice_angstrom": [[10.97, 0.0, 0.0], [-5.485, 9.5, 0.0], [0.0, 0.0, 22.673]], "sites_fractional": [["W", 0.1404, 0.7066, 0.0746], ["S", 0.8073, 0.3734, 0.0051], ["S", 0.8063, 0.3734, 0.1428], ["W", 0.3073, 0.04, 0.0743], ["S", 0.9742, 0.7069, 0.0049], ["S", 0.9736, 0.7068, 0.1436], ["W", 0.1409, 0.2063, 0.0743], ["S", 0.807, 0.8751, 0.0061], ["S", 0.8072, 0.8736, 0.1439], ["W", 0.3072, 0.5399, 0.0743], ["S", 0.9742, 0.2067, 0.0049], ["S", 0.975, 0.2064, 0.1432], ["W", 0.4741, 0.8733, 0.0745], ["S", 0.14, 0.5402, 0.0054], ["S", 0.1408, 0.54, 0.1438], ["W", 0.4746, 0.3735, 0.0745], ["S", 0.1405, 0.0397, 0.0049], ["S", 0.1407, 0.0397, 0.1436], ["W", 0.6405, 0.707, 0.0744], ["S", 0.3078, 0.3727, 0.0057], ["S", 0.3076, 0.3733, 0.1437], ["W", 0.8073, 0.0407, 0.0747], ["S", 0.4739, 0.7068, 0.0051], ["S", 0.4737, 0.7064, 0.1437], ["W", 0.6398, 0.2059, 0.0741], ["S", 0.3073, 0.873, 0.0052], ["S", 0.3074, 0.8734, 0.1437], ["W", 0.8071, 0.5408, 0.0741], ["S", 0.4738, 0.2067, 0.0049], ["S", 0.4738, 0.2066, 0.1436], ["W", 0.9738, 0.8736, 0.0743], ["S", 0.6404, 0.5405, 0.0048], ["S", 0.641, 0.5407, 0.1433], ["W", 0.9744, 0.3733, 0.0744], ["S", 0.6406, 0.0397, 0.0051], ["S", 0.6403, 0.0402, 0.1439], ["O", 0.5149, 0.5096, 0.8269], ["Nb", 0.0918, 0.4333, 0.7098], ["O", 0.4931, 0.7455, 0.4407], ["O", 0.5618, 0.4418, 0.6112], ["O", 0.7057, 0.3574, 0.5261], ["O", 0.1003, 0.4333, 0.5358], ["O", 0.7702, 0.219, 0.8522], ["O", 0.9075, 0.7285, 0.782], ["O", 0.5311, 0.4777, 0.4933], ["O", 0.6178, 0.7174, 0.5436], ["O", 0.9263, 0.3817, 0.7653], ["O", 0.0747, 0.6392, 0.7271], ["O", 0.0132, 0.4338, 0.6363], ["O", 0.0409, 0.1791, 0.613], ["Nb", 0.2197, 0.2905, 0.4145], ["O", 0.9818, 0.2154, 0.7217], ["Nb", 0.8395, 0.1627, 0.7879], ["O", 0.1549, 0.106, 0.7308], ["O", 0.8722, 0.9112, 0.611], ["O", 0.3165, 0.9231, 0.5173], ["Nb", 0.8852, 0.8707, 0.8258], ["Nb", 0.1639, 0.5951, 0.5847], ["O", 0.3545, 0.484, 0.581], ["Nb", 0.842, 0.4243, 0.4481], ["O", 0.8123, 0.5763, 0.4739], ["Nb", 0.9763, 0.2411, 0.551], ["Ti", 0.2836, 0.0075, 0.4465], ["O", 0.5648, 0.0695, 0.4567], ["Ti", 0.7175, 0.8935, 0.5683], ["O", 0.0581, 0.8986, 0.6594], ["O", 0.3671, 0.1656, 0.5021], ["O", 0.0976, 0.9735, 0.8425], ["O", 0.7517, 0.4567, 0.8375], ["O", 0.0442, 0.6058, 0.8494], ["O", 0.8258, 0.7838, 0.8909], ["Nb", 0.245, 0.0987, 0.7981], ["O", 0.7748, 0.1511, 0.3591], ["O", 0.8446, 0.9304, 0.7235], ["O", 0.192, 0.8497, 0.3132], ["Nb", 0.4202, 0.4387, 0.6622], ["O", 0.391, 0.3441, 0.3728], ["Nb", 0.3121, 0.4562, 0.8314], ["O", 0.6697, 0.7799, 0.7974], ["O", 0.524, 0.1435, 0.5879], ["Nb", 0.5866, 0.1307, 0.3654], ["Ti", 0.9397, 0.2913, 0.3343], ["O", 0.454, 0.2076, 0.8208], ["O", 0.2332, 0.3916, 0.6858], ["O", 0.2704, 0.9447, 0.7638], ["O", 0.2291, 0.6288, 0.345], ["Nb", 0.2633, 0.8184, 0.7073], ["O", 0.9095, 0.93, 0.4095], ["O", 0.8619, 0.0377, 0.5162], ["O", 0.2983, 0.4726, 0.4485], ["O", 0.0911, 0.2196, 0.4863], ["O", 0.2346, 0.2613, 0.832], ["O", 0.2159, 0.5182, 0.7814], ["O", 0.8929, 0.8195, 0.5058], ["Nb", 0.655, 0.1567, 0.5344], ["O", 0.0968, 0.276, 0.3573], ["Ti", 0.4294, 0.8606, 0.4907], ["O", 0.0815, 0.705, 0.5768], ["O", 0.1208, 0.9902, 0.5438], ["O", 0.4755, 0.634, 0.3189], ["O", 0.3351, 0.6924, 0.5349], ["Nb", 0.544, 0.5122, 0.3413], ["O", 0.6386, 0.8862, 0.644], ["O", 0.7935, 0.1718, 0.5886], ["O", 0.4264, 0.8145, 0.7342], ["O", 0.8982, 0.0584, 0.8317], ["O", 0.285, 0.5109, 0.8984], ["O", 0.5893, 0.2118, 0.2933], ["O", 0.5177, 0.6249, 0.696], ["O", 0.8517, 0.2725, 0.4836], ["O", 0.0516, 0.5812, 0.4604], ["O", 0.725, 0.4646, 0.7303], ["Nb", 0.8744, 0.746, 0.4217], ["O", 0.3169, 0.2176, 0.6237], ["Nb", 0.1108, 0.6788, 0.3909], ["Nb", 0.4326, 0.5705, 0.5115], ["O", 0.3884, 0.0738, 0.3796], ["O", 0.941, 0.3254, 0.2576], ["O", 0.9528, 0.4406, 0.3734], ["O", 0.5182, 0.9299, 0.3371], ["O", 0.9372, 0.6636, 0.3621], ["O", 0.313, 0.8214, 0.4185], ["O", 0.4482, 0.3493, 0.7275], ["O", 0.6791, 0.0292, 0.7526], ["O", 0.5842, 0.9456, 0.5417], ["Ti", 0.006, 0.0135, 0.4795], ["Nb", 0.4224, 0.7482, 0.3645], ["Nb", 0.9773, 0.8078, 0.5866], ["O", 0.25, 0.6401, 0.6581], ["O", 0.6811, 0.3252, 0.4015], ["O", 0.6899, 0.6473, 0.3894], ["Ti", 0.6714, 0.5003, 0.547], ["O", 0.6104, 0.4651, 0.2817], ["Nb", 0.9967, 0.0419, 0.6775], ["Nb", 0.577, 0.3899, 0.7952], ["Nb", 0.3238, 0.0882, 0.5786], ["O", 0.3067, 0.9257, 0.6416], ["O", 0.0975, 0.8405, 0.4329], ["O", 0.816, 0.6367, 0.5943], ["O", 0.1758, 0.0975, 0.4255], ["Nb", 0.6031, 0.8286, 0.7197], ["Nb", 0.8929, 0.5523, 0.7723], ["H", 0.8762, 0.3351, 0.2316], ["H", 0.1177, 0.8578, 0.2942], ["H", 0.2634, 0.9445, 0.3257], ["H", 0.5943, 0.3007, 0.2812], ["H", 0.7701, 0.306, 0.8605], ["H", 0.6128, 0.6863, 0.8152], ["H", 0.0138, 0.5905, 0.89], ["H", 0.1168, 0.5801, 0.8444]]}, "definitions": "The barrier for holes is the channel's valence edge less the insulator's, and that for electrons is the insulator's conduction edge less the channel's. By our own rule, the glass's valence edge passes over one filled level for every 20 anions, which in oxides usually puts it 0.2 to 0.7 eV under the highest, and with nitrogen can put it further. Its conduction edge passes over up to as many empty levels that are spread over fewer than ten atoms.", "run_times": ["r²SCAN and HSE06 on the channel in our DFT code, 2 runs (3 to 12 atoms): 22 to 28 s each on 16 vCPUs (AMD EPYC, Intel Xeon).", "melt, quench and vibrations of the glass with PET-MAD, 6 runs (102 atoms): 1,759 to 2,333 s each on 4 vCPUs (AMD EPYC).", "r²SCAN relaxation of the glass in our DFT code, 6 runs (102 atoms): 398 to 823 s each on 16 vCPUs (AMD EPYC).", "levels of the glass in our DFT code, once with HSE06 and twice with dielectric-dependent PBE0, 6 runs (102 atoms): 441 to 710 s each on 16 vCPUs (AMD EPYC).", "melt and quench of the film with PET-MAD, 16 runs (114 atoms): 836 to 2,286 s each on 4 vCPUs (AMD EPYC, Intel Xeon).", "relaxation of the sheet on the film with PET-MAD and D3, 16 runs (150 atoms): 235 to 990 s each on 4 vCPUs (AMD EPYC, Intel Xeon).", "r²SCAN+rVV10 relaxation of the stack in our DFT code, 16 runs (150 atoms): 60 to 110 s each on 16 vCPUs (AMD EPYC)."]}